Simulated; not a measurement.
{"formula": "Sr2SnBi2", "space_group": "P4/mbm", "property": "relaxed structure and formation energy", "method": {"name": "r²SCAN+rVV10", "program": "dft"}, "notes": ["A learned potential took the relaxation's first steps, and DFT finished it. No distortion of lower symmetry was looked for, except any that an order of spins or orbitals brings, so the crystal may be unstable against one.", "The values with spin–orbit coupling rest on a further run, with no atom moved. All the others leave it out.", "The hull is built from a list of measured and predicted phases of these elements, in the same method. Most of those were relaxed by a learned potential and then loosely by DFT, which in a few left the potential's cell as it was.", "Without spin–orbit coupling, which lowers free atoms of Tl, Pb, Bi and Po, the cohesive energy is too high.", "The states at the Fermi level are averaged over about 0.1 eV.", "The formation energy is relative to fcc Sr (ferromagnetic in r²SCAN+rVV10, unlike the real metal; the moments lower that metal by about 8 meV per Sr atom), grey Sn and rhombohedral Bi."], "values": {"formation_energy_eV_per_atom": -0.734, "energy_above_hull_meV_per_atom": 86, "cohesive_energy_eV_per_atom": 3.22, "band_gap_eV": 0.0, "states_at_fermi_level_per_eV_per_atom": 0.56, "unenhanced_sommerfeld_coefficient_mJ_per_K2_per_mol_of_atoms": 1.31, "density_g_per_cm3": 6.92, "volume_Å3_per_atom": 34.19, "magnetic_order": "none", "formation_energy_with_spin_orbit_eV_per_atom": -0.732, "band_gap_with_spin_orbit_eV": 0.0, "states_at_fermi_level_with_spin_orbit_per_eV_per_atom": 0.57, "dimensions_of_bonding": 3, "is_polar": false, "nearest_neighbours_Å": {"Bi–Bi": 3.14, "Sn–Bi": 3.31, "Sr–Bi": 3.34}, "neighbours": {"Sr": "6 Bi (2 at 3.34 and 4 at 3.53 Å) and 4 Sn at 3.94 Å", "Sn": "4 Bi at 3.31 Å and 8 Sr at 3.94 Å", "Bi": "1 Bi at 3.14 Å, 2 Sn at 3.31 Å and 6 Sr (2 at 3.34 and 4 at 3.53 Å)"}, "lowest_mixture_of_other_formulas": [{"formula": "Sr2Bi3", "space_group": "Pnna", "share_of_atoms": 0.519, "formation_energy_eV_per_atom": -0.855, "structure_is_from": "the Materials Project"}, {"formula": "Sr3Sn4Bi", "space_group": "I4/mcm", "share_of_atoms": 0.4, "formation_energy_eV_per_atom": -0.726, "structure_is_from": "the Materials Project"}, {"formula": "Sr11Bi10", "space_group": "I4/mmm", "share_of_atoms": 0.081, "formation_energy_eV_per_atom": -1.06, "structure_is_from": "the Materials Project"}], "energy_above_that_mixture_meV_per_atom": 86}, "structure": {"cell": {"a": 8.453, "c": 4.784}, "sites": [["Sr", "4g", 0.1731, 0.6731, 0], ["Sn", "2b", 0, 0, 0.5], ["Bi", "4h", 0.3685, 0.8685, 0.5]], "relaxed_in": "r²SCAN+rVV10", "before_relaxation": {"source": "a calculated one from the Alexandria database", "space_group": "P4/mbm", "cell": {"a": 8.552, "c": 4.837}, "sites": [["Sr", "4g", 0.1731, 0.6731, 0], ["Sn", "2b", 0, 0, 0.5], ["Bi", "4h", 0.3685, 0.8685, 0.5]]}}, "notes_on_the_results": {"notes": ["Another structure of this formula, one from Alexandria in space group Immm, lies 47 meV per atom below the crystal. That structure has a formation energy of −0.781 eV per atom and 34.2 Å³ per atom, and is listed with 5 atoms in its primitive cell. On its own mesh of k-points, that structure's gap is zero in r²SCAN+rVV10.", "No lower state came from starting with parallel or opposed spins."], "on_the_method": {"known_error": "On compounds with a large volume per atom in our tests, it missed measured formation enthalpies by 0.06 eV per atom and volumes by 1.7% on average. Its competing phases and elements may have used any of our builds. Put on one zero, their energies agreed within 0.13 meV per atom in nine of ten, but about one magnetic run in fifty ended in another state."}}, "run_times": {"relaxation_and_ground_state": ["The learned potential PET-MAD, first guess at the structure, which DFT may not use (10 atoms): 11 s on 4 vCPUs (AMD EPYC).", "r²SCAN+rVV10 single point, 7 runs (10 atoms): from 9 s (90 k-points, light settings) to 42 s (252 k-points) on 4 vCPUs (Intel Xeon), summing to 2.7 min.", "r²SCAN+rVV10 single point, 4 runs (spin-polarised, light settings): from 8 s (10 atoms, 90 k-points) to 21 s (20 atoms, 64 k-points) on 16 vCPUs, summing to 57 s.", "r²SCAN+rVV10 relaxation, 2 runs (10 atoms): 14 s (252 k-points, 4 steps) and 15 s (108 k-points, 6 steps) on 16 vCPUs (Intel Xeon).", "r²SCAN+rVV10 single point with band energies (10 atoms, 128 k-points, bands at 88 k-points): 13 s on 16 vCPUs (Intel Xeon).", "r²SCAN+rVV10 single point with density of states (10 atoms, 54 k-points, 432-point k-mesh for the density of states): 10 s on 16 vCPUs (AMD EPYC).", "r²SCAN+rVV10+SOC single point with density of states (10 atoms, 54 k-points, 432-point k-mesh for the density of states): 30 s on 16 vCPUs (Intel Xeon).", "Together these used 49 vCPU-minutes."]}}